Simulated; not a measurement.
{"formula": "VCoNi2", "space_group": "Amm2", "property": "altermagnetism and spin splitting", "method": {"name": "r²SCAN", "program": "dft", "known_error": "Its classing of a given order agreed with a second analysis for all 137 antiferromagnets in our tests, so it is as sure as the calculated order and structure."}, "notes": ["The remaining notes are on the crystal's structure and ground state.", "r²SCAN puts the magnetic metals Cr, Fe and Co too low in energy beside many of their compounds, so one that has been made can seem unstable, most of all where that element is among its competing phases.", "r²SCAN can give a metal moments that are too large, or that the real one lacks, and can choose the wrong order."], "structure": {"cell": {"a": 4.06, "b": 4.999, "c": 8.59}, "sites": [["V", "2a", 0, 0, 0], ["V", "2b", 0.5, 0, 0.3282], ["Co", "4d", 0, 0.2461, 0.7471], ["Ni", "2a", 0, 0, 0.4997], ["Ni", "2b", 0.5, 0, 0.8295], ["Ni", "4e", 0.5, 0.247, 0.581]], "relaxed_in": "r²SCAN", "starting_structure": "a guess, made by putting other elements into another crystal's structure, and relaxing or resizing it with learned potentials"}, "values": {"is_altermagnet": false, "largest_spin_moment_within_a_sphere_μB": 1.34, "best_other_order_less_best_altermagnet_meV_per_magnetic_atom": -41}, "ground_state": {"method": "r²SCAN", "program": "dft", "energy_above_hull_meV_per_atom": 23, "magnetic_order": "antiferromagnetic"}, "notes_on_the_results": {"notes": ["In the calculated order, spins are parallel out to 2.46 Å, and opposed in all of the Co–V2 pairs at 2.49 Å and in none of the Co–Co pairs at 2.54 Å. An element's sites are numbered as they come in the structure. The real crystal's pattern can be another.", "It isn't an altermagnet, since a translation takes one spin's atoms to the other's, which makes the two spins' bands the same at every k-point. Of the orders that were searched, the best altermagnet lies 41 meV per magnetic atom higher. That compares the best order of each sort on the structure and k-points of the search's rougher runs, and so leaves out what each gains by relaxing."]}}